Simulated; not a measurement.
{"formula": "CaSe2O5", "space_group": "Pbcn", "property": "lattice thermal conductivity", "of": {"temperature_K": 300}, "method": {"name": "the phonons' Boltzmann equation with three-phonon, four-phonon and isotope scattering, and wave-like tunnelling between branches, on forces from r²SCAN", "program": "The DFT code, and phono3py 4.13, with our own scripts for the force constants, the four-phonon rates and the isotopes' scattering", "known_error": "In our test of r²SCAN near 300 K on 44 crystals that are bonded in three dimensions, it lay typically 13% above single crystals' measured values and 50% above polycrystals', and one in ten was off by a factor of 2. Our first tests had four-phonon rates from the quartic constants alone. With this record's method, on r²SCAN's or r²SCAN+rVV10's forces from the DFT code, 68 crystals' conductivities near 300 K lay a median of 12% above their measured values, and missed them by a factor of 1.3 on average. Most of those have no molecular ion."}, "notes": ["The crystal is taken as perfectly ordered, and any mixing of its elements on one kind of site, as in a solid solution, would usually lower the conductivity, and greatly if their masses differ widely.", "The conductivity is a mean over directions, for the perfect lattice as it is at 0 K, whether or not that survives to this temperature.", "The force constants were fitted to the forces in 46 randomly displaced supercells, with Born charges found by perturbation theory with r²SCAN.", "The strongest bonds set the cubic forces' share, which says little of a loosely held atom.", "The carriers' medians are weighted by the heat that each mode carries, and that of the free path needn't be the product of the other two. These medians follow whichever modes still carry the heat, so more scattering can raise them.", "Branches are counted from the lowest at each wavevector.", "The phonons' mesh has 147 wavevectors, and a listed mode's share of the heat is that of all its equivalent wavevectors together. The modes nearest Γ also stand for the longer waves that the mesh misses, so their shares, and those of the lowest frequencies, depend on the mesh. The four-phonon rates are sampled at random, so the lifetime and share of a mode that is scattered mostly that way can be far off.", "Tunnelling between branches is in the conductivity, and is left out of the shares of the heat and of the medians.", "An element's sites are numbered in the order in which the structure lists them.", "Wavevectors q are in the reciprocal axes of the conventional cell.", "The remaining notes are on the crystal's structure and ground state.", "The gap in r²SCAN is typically 20 to 30% too narrow, by our tests."], "caution": "The crystal's structure or ground state is in some doubt; see the notes after the results.", "structure": {"cell": {"a": 6.875, "b": 11.176, "c": 6.808}, "sites": [["Ca", "4c", 0, 0.0576, 0.25], ["Se", "8d", 0.1239, 0.3429, 0.0502], ["O", "4c", 0, 0.4242, 0.25], ["O", "8d", 0.1754, 0.0708, 0.5452], ["O", "8d", 0.1968, 0.2197, 0.1639]], "relaxed_in": "r²SCAN", "starting_structure": "a calculated one from the Alexandria database"}, "values": {"conductivity_W_per_m_K": 1.1, "conductivity_by_axis_W_per_m_K": {"a": 1.1, "b": 0.9, "c": 1.1}, "isotopically_pure_conductivity_W_per_m_K": 1.1, "conductivity_in_100_nm_grains_W_per_m_K": 0.97, "conductivity_by_axis_within_one_100_nm_grain_W_per_m_K": {"a": 1.0, "b": 0.84, "c": 1.1}, "frequency_below_which_heat_is_carried_in_100_nm_grains_cm-1": {"50%": 50, "90%": 278}, "percent_of_heat_by_the_lowest_three_branches_in_100_nm_grains": 41, "lattice_thermal_diffusivity_mm2_per_s": 0.54, "isochoric_heat_capacity_MJ_per_m3_K": 1.96, "heat_carriers": {"median_free_path_nm": 3.9, "median_speed_km_per_s": 1.6, "median_lifetime_ps": 2.3, "percent_of_heat_capacity_that_carries_half_the_heat": 2.1}, "frequency_below_which_heat_is_carried_cm-1": {"50%": 45, "90%": 259}, "percent_of_heat_by_frequency_cm-1": {"0 to 100": 75, "100 to 200": 10, "200 to 300": 7, "300 to 400": 2, "400 to 500": 1, "500 to 600": 2, "over 600": 3}, "percent_of_heat_by_branch": {"1": 21, "2": 16, "3": 9, "4": 3, "5": 3, "6": 2, "7 to 96": 46}, "modes_that_carry_the_most_heat": [{"branch": 1, "at": "q = (1/7, 0, 0)", "equivalent_wavevectors": 2, "frequency_cm-1": 15, "speed_km_per_s": 2.4, "lifetime_ps": 32, "percent_of_heat": 4.0}, {"branch": 3, "at": "q = (1/7, 0, 0)", "equivalent_wavevectors": 2, "frequency_cm-1": 30, "speed_km_per_s": 4.0, "lifetime_ps": 9.4, "percent_of_heat": 3.3}, {"branch": 7, "at": "q = (0, 1/3, 0)", "equivalent_wavevectors": 2, "frequency_cm-1": 44, "speed_km_per_s": 3.9, "lifetime_ps": 5.6, "percent_of_heat": 3.1}, {"branch": 2, "at": "q = (0, 0, 1/7)", "equivalent_wavevectors": 2, "frequency_cm-1": 22, "speed_km_per_s": 2.8, "lifetime_ps": 15, "percent_of_heat": 2.5}, {"branch": 1, "at": "q = (0, 1/3, 1/7)", "equivalent_wavevectors": 4, "frequency_cm-1": 26, "speed_km_per_s": 1.8, "lifetime_ps": 13, "percent_of_heat": 2.2}, {"branch": 2, "at": "q = (1/7, 0, 1/7)", "equivalent_wavevectors": 4, "frequency_cm-1": 22, "speed_km_per_s": 2.2, "lifetime_ps": 9.7, "percent_of_heat": 2.0}, {"branch": 1, "at": "q = (1/7, 0, 1/7)", "equivalent_wavevectors": 4, "frequency_cm-1": 15, "speed_km_per_s": 1.4, "lifetime_ps": 21, "percent_of_heat": 1.9}, {"branch": 2, "at": "q = (1/7, 1/3, 0)", "equivalent_wavevectors": 4, "frequency_cm-1": 29, "speed_km_per_s": 1.7, "lifetime_ps": 11, "percent_of_heat": 1.8}], "heat_capacity_weighted_anharmonic_linewidth_percent_of_frequency": 3.9, "cubic_forces_at_classical_thermal_displacements_percent_of_harmonic": 16, "four_phonon_percent_of_heat_carrying_phonons_scattering": 25, "tunnelling_percent_of_conductivity": 30}, "ground_state": {"method": "r²SCAN", "program": "dft", "energy_above_hull_meV_per_atom": 13, "magnetic_order": "none"}, "notes_on_the_results": {"notes": ["The isotopes' scattering is by Tamura's formula, with each atom's density of modes from our own sum over 10,416 wavevectors, in place of phono3py's widths.", "The four-phonon rates are our own sum of the golden rule. Beside the quartic constants, their amplitude has the cubic ones in second order, which cancel much of the quartic term where stiff bonds swing.", "Resonances, which the three-phonon rates already count, are subtracted from the four-phonon ones, and a rate that then falls below zero is set to zero.", "The conductivity along b may not be converged, since the mesh of phonons has no more wavevectors along b than the coarser one that checks it.", "The conductivity would be 27% higher without four-phonon scattering, and unchanged in the relaxation-time approximation.", "Our own correction for the longest sound waves, which phono3py's mesh samples poorly, gives 9% of the conductivity.", "The grains' walls are taken to scatter every phonon. The conductivity in grains includes 0.32 W/(m K) of tunnelling, which was calculated again with the walls' scattering added to the modes' widths. The values by axis within one grain include tunnelling.", "Tunnelling isn't calculated again for the mean values without four-phonon scattering and with one isotope of each element, but is held at 0.32 W/(m K).", "By the fitted force constants, the lowest optical mode at Γ is 24 cm⁻¹, with 61% of its kinetic energy on Se and 31% on O (15% on O1 and 10% on O3); and the lowest mode of the waves that double the cell, at q = (0, 1/2, 0), is 27 cm⁻¹, moving the atoms mostly along c, with 60% of its kinetic energy on Se, 27% on O (13% on O3) and 12% on Ca. Under 40 cm⁻¹ the fit can be off by tens of cm⁻¹, and can hide a weak instability. A mode can be low because its atoms are heavy, so these shares needn't show which atom is held most loosely.", "A separate calculation of its harmonic spectrum, by frozen waves, found no imaginary mode at its own wavevectors.", "The remaining notes are on the crystal's structure and ground state.", "The crystal lies 13 meV per atom above another structure of this formula, a measured one (COD 2106897) in space group Pbca."]}, "run_times": {"this_property": ["Drawing of randomly displaced supercells: 3 s on 4 vCPUs (AMD EPYC).", "r²SCAN single point, 50 runs: from 6 s (96 atoms, 2 k-points) to 51 s (160 atoms, 6 k-points) on 16 vCPUs, summing to 16 min.", "r²SCAN DFPT permittivity and Born charges with their ground state (32 atoms, 18 k-points, further k-points of its own for the field's response): 21 s on 16 vCPUs (AMD EPYC).", "phono3py and our own script, phonon Boltzmann transport with three-phonon scattering and randomly sampled four-phonon processes, after a fit of force constants to given forces (32 atoms, 147 three-phonon q-points): 14 min on 16 vCPUs (AMD EPYC).", "Together these used 8.1 vCPU-hours."]}}